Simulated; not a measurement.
{"formula": "Ni3VSe3S", "space_group": "R3m", "property": "Bader charges", "method": {"name": "r²SCAN, with Bader's analysis of the density", "program": "our DFT code", "known_error": "In our tests on over 100 crystals, our DFT code's and VASP's mean charges of an element differed by 0.01 e in the median, and by about 0.3 e at most, in perchlorates, where our DFT code's match a calculation with all the electrons."}, "notes": ["A Bader charge is not an oxidation state: in a salt it's usually smaller, and in an alloy it also counts how the atoms share the space.", "Our own script averages the atoms' charges, and gives any maximum of the density on a bond between two like atoms of a non-metal or metalloid to those atoms.", "Electrons between the atoms, as in an electride, count as an atom's unless the density has a maximum there.", "The remaining notes are on the crystal's structure and ground state.", "Without a U, r²SCAN can turn an insulating sulfide or selenide with moments into a metal, as r²SCAN did GaV₄S₈ in our tests, though most such metals had no gap in HSE06 either.", "r²SCAN can give a metal moments that are too large, or that the real one lacks, and can choose the wrong order."], "structure": {"cell": {"a": 7.578, "c": 9.413}, "sites": [["Ni", "9b", 0.1626, 0.8374, 0], ["V", "3a", 0, 0, 0.1703], ["Se", "9b", 0.1685, 0.8315, 0.2509], ["S", "3a", 0, 0, 0.9364]], "relaxed_in": "r²SCAN", "starting_structure": "a calculated one from the Open Quantum Materials Database"}, "values": {"mean_charges_e": {"Ni": 0.39, "V": 1.32, "Se": -0.58, "S": -0.76}, "mean_basin_volumes_Å3": {"Ni": 13.6, "V": 9.7, "Se": 27.2, "S": 24.0}}, "ground_state": {"method": "r²SCAN", "program": "our DFT code", "energy_above_hull_meV_per_atom": 18, "magnetic_order": "ferromagnetic"}, "run_times": {"this_property": ["Our DFT code, r²SCAN single point with Bader charges (8 atoms, 864 k-points, spin-polarised): 57 s on 16 vCPUs (AMD EPYC)."]}}